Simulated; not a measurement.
{"formula": "Ti3IrN", "space_group": "Imma", "property": "Bader charges", "method": {"name": "r²SCAN, with Bader's analysis of the density", "program": "our DFT code", "known_error": "In our tests on over 100 crystals, our DFT code's and VASP's mean charges of an element differed by 0.01 e in the median, and by about 0.3 e at most, in perchlorates, where our DFT code's match a calculation with all the electrons."}, "notes": ["A Bader charge is not an oxidation state: in a salt it's usually smaller, and in an alloy it also counts how the atoms share the space.", "Our own script averages the atoms' charges, and gives any maximum of the density on a bond between two like atoms of a non-metal or metalloid to those atoms.", "Electrons between the atoms, as in an electride, count as an atom's unless the density has a maximum there.", "The values leave out spin–orbit coupling."], "values": {"mean_charges_e": {"Ti": 1.52, "Ir": -2.67, "N": -1.91}, "mean_basin_volumes_Å3": {"Ti": 9.5, "Ir": 28.2, "N": 11.2}}, "structure": {"cell": {"a": 5.773, "b": 8.095, "c": 5.809}, "sites": [["Ti", "4e", 0, 0.25, 0.0791], ["Ti", "8g", 0.25, 0.5452, 0.25], ["Ir", "4e", 0, 0.25, 0.5066], ["N", "4a", 0, 0, 0]], "relaxed_in": "r²SCAN", "starting_structure": "a calculated one from the Alexandria database"}, "ground_state": {"method": "r²SCAN", "program": "our DFT code", "energy_above_hull_meV_per_atom": 0, "magnetic_order": "none"}, "run_times": {"this_property": ["Our DFT code, r²SCAN single point with Bader charges (10 atoms, 9×9×9 k-mesh): 35 s on 4 vCPUs (AMD EPYC)."]}}